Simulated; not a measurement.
{"formula": "CsYCo2Br8", "space_group": "C2/m", "property": "band gap", "method": {"name": "HSE06, without phonons or spin–orbit coupling", "program": "dft", "known_error": "In our tests on 44 magnetic insulators of 3d metals, HSE06 missed the measured gap, mostly an edge of absorption, by 0.7 eV on average, and was usually too wide."}, "notes": ["HSE06's band edges were sought on its k-mesh, at points where the ground state's bands lie at or near their edges, and where its own levels pointed to a narrower gap. So a place that symmetry doesn't fix is usually taken from those bands, and is only rough.", "Excitations within a partly filled d shell can absorb light far below this gap.", "Coordinates of k are in the reciprocal axes of the conventional cell.", "The remaining notes are on the crystal's structure and ground state.", "r²SCAN+U+rVV10 can choose the wrong magnetic order, or give one to a crystal that really has none."], "values": {"band_gap_eV": 3.76, "gap_type": "indirect, but nearly direct", "valence_top_at": "near k = (0, 0.34, 0)", "conduction_bottom_at": "zone-boundary point k = (0, 0, 0.5)", "least_direct_gap_eV": 3.78, "least_direct_gap_at": "Γ", "sizes_of_the_largest_moments_within_atomic_spheres_μB": {"Co": 2.6}}, "structure": {"cell": {"a": 10.993, "b": 7.597, "c": 10.036, "beta": 101.59}, "sites": [["Cs", "2a", 0, 0, 0], ["Y", "2c", 0, 0, 0.5], ["Co", "4i", 0.397, 0, 0.7105], ["Br", "4i", 0.2509, 0, 0.4929], ["Br", "4i", 0.3227, 0, 0.9143], ["Br", "8j", 0.041, 0.2535, 0.7072]], "relaxed_in": "r²SCAN+U+rVV10 (U = 2.3 eV on Co)", "starting_structure": "a calculated one from the Alexandria database"}, "ground_state": {"method": "r²SCAN+U+rVV10", "program": "dft", "energy_above_hull_meV_per_atom": 78, "band_gap_eV": 2.74, "magnetic_order": "antiferromagnetic"}, "run_times": {"this_property": ["HSE06 single point with band energies (12 atoms, 18 k-points, bands at 5 k-points, spin-polarised): 72 s on 16 vCPUs (Intel Xeon)."]}}